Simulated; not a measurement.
{"formula": "Sc3InN", "space_group": "Pm-3m", "property": "shifts of the vibrations at Γ with pressure", "method": {"name": "harmonic modes at Γ, from force constants by perturbation theory in r²SCAN, in cells with 2% less and more volume, with the shape and atoms relaxed", "program": "The DFT code, with our own scripts for the modes and their slopes", "known_error": "In our only test on a metal, Sb, the slope was nearly twice the measured one, while in 14 insulators without moments, half of 62 measured slopes, all under 10 cm⁻¹ per GPa, were met within 0.4."}, "notes": ["A Grüneisen parameter is −d ln ν/d ln V, and a slope is that times the frequency over the bulk modulus, both at zero pressure and 0 K.", "In our tests, two codes' Grüneisen parameters differed by up to 0.15 for lines above 170 cm⁻¹, and mostly by up to 0.4 for those from 90 to 150, and none under 90 was compared. For a line near 90 cm⁻¹ that pressure softens fast, they were −5.9 and −4.4.", "The k-points can move a metal's low modes far: in our tests a denser mesh raised one by half in one metal, and made a large imaginary one real in another."], "caution": "Some of these results are doubtful; see the notes after them.", "structure": {"cell": {"a": 4.455}, "sites": [["Sc", "3c", 0, 0.5, 0.5], ["In", "1a", 0, 0, 0], ["N", "1b", 0.5, 0.5, 0.5]], "relaxed_in": "r²SCAN", "starting_structure": "a measured one from the Crystallography Open Database"}, "values": {"highest_mode_slope_cm-1_per_GPa": 8.4, "highest_mode_gruneisen_parameter": 1.99, "least_gruneisen_parameter_of_modes_from_50_cm-1": 0.9, "modes": [{"frequency_cm-1": 154, "symmetry": "T1u", "allowed_in": "infrared", "gruneisen_parameter": 1.7, "slope_cm-1_per_GPa": 2.3, "kinetic_energy_and_motion": "In 56%, Sc 41%"}, {"frequency_cm-1": 229, "symmetry": "T2u", "allowed_in": "neither Raman nor infrared", "gruneisen_parameter": 0.9, "slope_cm-1_per_GPa": 1.8, "kinetic_energy_and_motion": "Sc 100%"}, {"frequency_cm-1": 290, "symmetry": "T1u", "allowed_in": "infrared", "gruneisen_parameter": 1.08, "slope_cm-1_per_GPa": 2.8, "kinetic_energy_and_motion": "Sc 94%"}, {"frequency_cm-1": 476, "symmetry": "T1u", "allowed_in": "infrared", "gruneisen_parameter": 1.99, "slope_cm-1_per_GPa": 8.4, "kinetic_energy_and_motion": "N 86%; stretches Sc–N"}], "bulk_modulus_GPa": 113}, "ground_state": {"method": "r²SCAN", "program": "dft", "energy_above_hull_meV_per_atom": 0, "magnetic_order": "none"}, "notes_on_the_results": {"notes": ["If it's really a metal, free electrons largely hide the infrared lines.", "A separate calculation of its harmonic spectrum, by frozen waves, found no imaginary mode at its own wavevectors."]}, "run_times": {"this_property": ["r²SCAN relaxation in a fixed cell, 3 runs (5 atoms, 11×11×11 k-mesh, 1 step): 5 s each on 4 vCPUs (AMD EPYC), summing to 15 s.", "r²SCAN DFPT Γ-point phonons with their ground state, 3 runs (5 atoms, 11×11×11 k-mesh): 58 to 96 s each on 16 vCPUs, summing to 3.6 min.", "Together these used 58 vCPU-minutes."]}}